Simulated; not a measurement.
{"title": "A matched pair for the selective deposition of Ir: Ir(MeCp)(chd), with SiMe₃(NMe₂) as the inhibitor, on Cu(111) and on SiO₂", "precursor": "Ir(MeCp)(chd) [(1,3-cyclohexadiene)(methylcyclopentadienyl)iridium]", "inhibitor": "SiMe₃(NMe₂) [(dimethylamino)trimethylsilane]", "co-reactant": "H₂ [hydrogen]", "series": ["Selective deposition: each precursor, after SiMe₃(NMe₂) [(dimethylamino)trimethylsilane], on two surfaces. The first is bare Cu(111), and the second is amorphous SiO₂ with 4.1 OH per nm²"], "method": "Plane-wave PAW DFT, on periodic slabs. Learned potentials quenched any glass and proposed the poses and paths, and r²SCAN+rVV10 refined the lowest, so it gives the structures, bond lengths and charges. The other functionals' energies are single points on those structures, with hybrids only where the slab has a gap. A lower pose or path may exist, and only a few sorts of first reaction were searched. On a layer those were up to three sorts at what is left of the surface, and one attack on the inhibitor.", "known_errors": "Such calculations failed our test of whether they predict a measured selectivity. A kinetic rule, which we fixed beforehand, turned their energies into a call of growth on one surface, on the other, or with no selectivity. It was right for 22 of 50 published cases (44%), where always saying “no selectivity” is right for 25. Of the 25 selective cases it got 6 and had 3 backwards, and it called 9 of the other 25 selective. Where all the functionals agreed it was right for 19 of 38. On 24 further cases it got 11, as does that same guess. This tests the slabs, the energies and that rule together, and says nothing of any one energy's accuracy. The simpler comparisons of rates that are given here weren't tested themselves, and neither they nor the methods' agreement should be read as a forecast of whether or where a film grows. Each surface is one small, ideal patch, which is taken to stay as it is. A rate is that of the most reactive site that was found, however scarce, so a face with few such sites can seem as reactive as one with many. Steps, grain boundaries, dirt, later reactions, the precursor's decomposition in the gas and the growth of nuclei are left out, so a ratio of first steps' rates isn't a film's selectivity. This method's transition states missed our check against measurements: r²SCAN+rVV10 put 18 of 19, mostly of small molecules on silicon and metals, lower against the gas than experiments do, and was off by 0.38 eV on average (76% of their mean size, or 3.7 decades in a rate at 250 °C), and rev-vdW-DF2 by 0.30 eV (59%). A second check judged r²SCAN+rVV10's mean errors by pass marks that we fixed beforehand. Its measurements are mostly of small molecules, and its desorptions mostly of weakly bound ones, near 200 K. The 55 free-energy barriers to desorption from metals were 22% off, mostly too high, which passes, but is no better than guessing one value for all (rev-vdW-DF2 was 30% off, mostly too low, and misses). Without Au and Ag r²SCAN+rVV10's error is 32%, which would miss. The 31 on bare oxides and graphite were 18% off, which passes (rev-vdW-DF2 was 29% off, and misses). The 20 prefactors of desorption were 1.5 decades off, mostly too high, which only just passes, but is no better than guessing one value for all. The 16 free-energy barriers to a first reaction on metals were 26% off, mostly too low, which misses (rev-vdW-DF2 was 26% off, mostly too low, and misses). The 14 free-energy barriers to a layer's decomposition on metals were 51% off, mostly too high, which misses, and is no better than guessing one value for all (rev-vdW-DF2 was 50% off, and misses). The worst was four times too high, in a perfect layer that left its fragments no free site, and 3 more layers gave no value. The 10 chances that a precursor reacts at a collision were 4.2 decades off, too high in 8, which misses, and is no better than guessing one value for all (rev-vdW-DF2 was 4.0 decades off, too high in 8, and misses). About half of those references are our estimates from the dose that saturates a face, whereas the calculation is for its best site. The 12 chances that H₂ or CH₄ reacts at a collision with a metal were 1.6 decades off, too high in 12, which passes (rev-vdW-DF2 was 1.0 decades off, too high in 10, and passes). The 43 full layers' densities were 27% off, which misses. On metals the outcome was right for 42 of 43 molecules that react on heating, and 18 of 27 that leave whole, which misses. Another 5 of its slowest cases hadn't ended. No rate was checked for a precursor of Mo, Ru or Hf, on a native oxide, or for any precursor on a layer. The SiO₂ slab isn't in its lowest form. The values here count from the slab as it was prepared, unless they say otherwise.", "definitions": "Energies are electronic ones, in eV, with no zero-point term. A binding energy, a top and a reaction energy count from the surface and the molecule apart, and are negative where they lie lower. A reaction's top is its highest saddle, or what stands in for one, and its products may lie higher still. Its barrier is that top above the whole molecule's bound state, as it's given. No barrier was searched between that state and the gas or a path's start, so the desorption barrier is taken as the binding's size. A reaction's values are those of the site where its path was followed, and its product may lie lower at another. A table of the fastest reaction's rates takes each method's own fastest at each temperature. But on a layer each reaction's way in from the gas was followed too, and gives the top where it's the harder step. A layer's loss counts from the intact layer, with any co-reactant apart. It's that of one of the better-held molecules, so a weaker one may go sooner, and the last ones later. A method that has no value for it is given r²SCAN+rVV10's in the fates. Those and the uptakes are a freshly dosed layer's, before any co-reactant. A star marks what is bound to the surface, and ·H a molecule or ligand that has taken up a hydrogen.", "rates": {"about": "Rates are by transition-state theory, from each named method's energies on r²SCAN+rVV10's structures, with a value for each temperature. The spread is the range of the methods' logarithms. rev-vdW-DF2 and optB88-vdW are close kin, so their agreement shows little. Gases are ideal, with their translation, rigid rotation, symmetry number and spin. Calculated vibrations are r²SCAN+rVV10's harmonic ones, of the whole molecule and of the surface's light atoms that it engages. A small imaginary one counts as real, and any under 50 cm⁻¹ is raised to that. Estimated vibrations come from a rule of ours, which turns a gas's rigid motions into soft vibrations and is fitted to calculated ones, so their prefactors are only typical ones. On 919 calculated states, most of them outside that fit, it misses the free energy's thermal part by 12% on average (about 13-fold in a rate at 280 °C), and by far more with bulky ligands, so it's shifted to match a like calculated state where there is one. For a bulky precursor that is bonded or reacting on an insulator's layer, that shift instead comes from fits of ours to how tightly its structure is held, made on about 4,000 calculated states. With each face left out in turn, they miss those states' thermal part by 5% on average (about threefold in a rate at 250 °C). They're less sure in the most crowded states, and at a top that is no saddle. Every site is taken to cover 0.2 nm², to match the calculated one, to ignore its neighbours and to trap each molecule that strikes it while it's empty. Desorption follows from that by detailed balance. “At once” marks a constant over kT/h, about 10¹³ s⁻¹, where this theory fails and no spread is given. A reaction's rate is how fast an unreacted site is converted for good, if that were its only reaction. A product can fall back until its by-product leaves, or until a further step uses it up, which is assumed to take a second. Only the time that a site spends unreacted is counted, so a rate can exceed that step's. A layer's group that leaves as a molecule counts as lost only once it's in the gas. An H atom that splits off an arriving molecule on a metal is assumed not to return. The rate includes the wait for a molecule, so it can't exceed the collisions, and methods that all reach that limit may still differ on the barrier. Tunnelling, other conformers and a weakly bound molecule's free gliding are left out, so the spread isn't the whole error. These are single steps on an ideal face, and not rates of growth.", "celsius": [150, 250, 350], "pressures_Pa": {"precursor": 10, "inhibitor": 100, "co-reactant": 100}}, "surfaces": {"Cu(111)": {"is": "bare Cu(111)", "work_function_eV": {"r²SCAN+rVV10": 4.93}}, "SiO₂": {"is": "amorphous SiO₂ with 4.1 OH per nm²", "note": "This is one patch of 1.5 nm² of one glass, whose sites differ from each other and from other patches'. It has strained small rings, and hollows about 5 Å deep.", "slab's_band_edges_from_the_vacuum_eV": {"r²SCAN+rVV10": {"highest_filled": -8.15, "lowest_empty": -1.93}, "HSE06-D3(BJ)": {"highest_filled": -9.09, "lowest_empty": -1.75}}}}, "precursor_on_the_clean_surfaces": {"Cu(111)": {"cell": "0.88 nm², 64 atoms before the gas, 4×4 k-points and 570 eV", "whole_molecule": {"shortest_distances_Å": {"its C to the face's Cu": 2.74}, "bader_charge_of_the_bound_molecule_e": 0.03, "binding_energy_eV": {"r²SCAN+rVV10": -0.92, "rev-vdW-DF2": -0.67, "optB88-vdW": -0.82, "spread": "0.25 eV (27%)"}, "vibrations": "calculated", "desorption": {"log10_prefactor_per_second_at_250_C": 17.2, "log10_rate_constant_per_second": {"r²SCAN+rVV10": [7.3, 9.2, 10.5], "rev-vdW-DF2": [10.3, 11.7, 12.6], "optB88-vdW": [8.5, 10.2, 11.3], "spread": [3.0, 2.5, 2.1]}}}, "fastest_reaction_by_r²SCAN+rVV10_at_250_C": {"equation": "Ir(MeCp)(chd) → Ir(chd)* + MeCp*", "doubts": ["Some of these results are doubtful; see the notes after them."], "sort": "scission of its Ir–MeCp bond", "lengths_at_its_top_Å": {"Ir–C, parting": 2.44}, "bader_charge_of_the_gas's_atoms_at_its_end_e": -0.49, "reaction_energy_eV": {"r²SCAN+rVV10": -1.58, "rev-vdW-DF2": -0.97, "optB88-vdW": -1.16, "spread": "0.61 eV (39%)"}, "vibrations": "calculated", "log10_prefactor_per_second_at_250_C": 12.7, "notes_on_the_results": {"doubts": ["Its reaction energy is that of a lower form of the product, to which no way was calculated."]}}, "other_reactions": [{"equation": "Ir(MeCp)(chd) → Ir(MeCp)* + chd*", "r²SCAN+rVV10": {"reaction_energy_eV": -1.0}, "notes_on_the_results": {"doubts": ["At 250 °C its product mostly falls back."]}}, {"equation": "Ir(MeCp)(chd) → C₁₂H₁₄Ir* + H*, by C–H scission", "doubts": ["Some of these results are doubtful; see the notes after them."], "r²SCAN+rVV10": {"reaction_energy_eV": -0.84}, "notes_on_the_results": {"doubts": ["Its reaction energy is that of a lower form of the product, to which no way was calculated."]}}]}}, "inhibitor_on_the_clean_surfaces": {"Cu(111)": {"cell": "0.88 nm², 64 atoms before the gas, 4×4 k-points and 510 eV", "whole_molecule": {"shortest_distances_Å": {"its N to the face's Cu": 2.36}, "its_most_stretched_bond": "Si–N, by 4%", "bader_charge_of_the_bound_molecule_e": 0.0, "binding_energy_eV": {"r²SCAN+rVV10": -0.93, "rev-vdW-DF2": -0.66, "optB88-vdW": -0.81, "spread": "0.27 eV (29%)"}, "vibrations": "calculated", "desorption": {"log10_prefactor_per_second_at_250_C": 18.0, "log10_rate_constant_per_second": {"r²SCAN+rVV10": [7.8, 9.7, 11.0], "rev-vdW-DF2": [11.0, 12.4, "at once"], "optB88-vdW": [9.2, 10.9, 12.0], "spread": [3.2, 2.7, null]}}}, "fastest_reaction_by_r²SCAN+rVV10_at_250_C": {"equation": "SiMe₃(NMe₂) → C₅H₁₄NSi* + H*, by C–H scission", "doubts": ["Some of these results are doubtful; see the notes after them."], "sort": "scission of one of its C–H bonds", "lengths_at_its_top_Å": {"C–H, parting": 2.1}, "bader_charge_of_the_gas's_atoms_at_its_end_e": -0.26, "reaction_energy_eV": {"r²SCAN+rVV10": -0.37, "rev-vdW-DF2": -0.09, "optB88-vdW": -0.17, "spread": "0.28 eV (76%)"}, "vibrations": "calculated", "log10_prefactor_per_second_at_250_C": 13.2, "notes_on_the_results": {"doubts": ["By r²SCAN+rVV10 at 250 °C its H could return within a second, so its rate holds only if that H is carried off."]}}, "other_reactions": [{"equation": "SiMe₃(NMe₂) → SiMe₃* + NMe₂*", "r²SCAN+rVV10": {"reaction_energy_eV": -0.45}}]}, "SiO₂": {"cell": "1.45 nm², 101 atoms before the gas, 1×1 k-points and 540 eV", "whole_molecule": {"shortest_distances_Å": {"its N to the face's H": 1.61}, "its_most_stretched_bond": "Si–N, by 3%", "bader_charge_of_the_bound_molecule_e": 0.12, "binding_energy_eV": {"r²SCAN+rVV10": -1.08, "optB88-vdW": -1.3, "HSE06-D3(BJ)": -1.18}, "vibrations": "calculated", "desorption": {"log10_prefactor_per_second_at_250_C": 18.4, "log10_rate_constant_per_second": {"r²SCAN+rVV10": [6.5, 8.8, 10.3], "rev-vdW-DF2": [6.8, 9.0, 10.5], "optB88-vdW": [4.0, 6.7, 8.6], "HSE06-D3(BJ)": [5.4, 7.9, 9.6], "ωB97M-V": [6.9, 9.1, 10.6], "spread": [2.9, 2.4, 2.0]}}}, "fastest_reaction_by_r²SCAN+rVV10_at_250_C": {"equation": "O–H* + SiMe₃(NMe₂) → O–SiMe₃* + HNMe₂", "doubts": ["Some of these results are doubtful; see the notes after them."], "sort": "exchange of its NMe₂ with the face's O–H", "lengths_at_its_top_Å": {"O–H, parting": 2.16, "H–N, forming": 1.02, "Si–O, forming": 1.93}, "reaction_energy_with_the_by_product_in_the_gas_eV": {"r²SCAN+rVV10": -0.99, "rev-vdW-DF2": -0.92, "optB88-vdW": -1.02, "HSE06-D3(BJ)": -1.01, "ωB97M-V": -1.0, "spread": "0.10 eV (10%)"}, "desorption_barrier_of_the_by_product_eV": {"r²SCAN+rVV10": 0.51, "rev-vdW-DF2": 0.47, "optB88-vdW": 0.66, "HSE06-D3(BJ)": 0.54, "ωB97M-V": 0.54, "spread": "0.19 eV (37%)"}, "vibrations": "calculated", "log10_prefactor_per_second_at_250_C": 12.1, "notes_on_the_results": {"doubts": ["An approximate top stands in for its transition state, so its rate is rough.", "Its top is a saddle that a separate search of ours found, and wasn't converged again here."]}}}}, "inhibitor_layers": {"Cu(111)": {"form": "a layer of SiC₅H₁₄N from SiMe₃(NMe₂), held by C–Cu bonds (SiMe₃(NMe₂) → SiC₅H₁₄N* + ½ H₂)", "height_Å": 6.2, "bonds_to_the_face": {"C–Cu": {"for_each_molecule": 1.5, "mean_Å": 2.17}, "N–Cu": {"for_each_molecule": 0.2, "mean_Å": 2.19}}, "share_of_the_face_hidden_from_above": 0.98, "widest_opening_from_above_Å": 0.5, "widest_opening_with_one_missing_Å": 5.2, "energy_of_adding_the_first_eV": {"r²SCAN+rVV10": -0.1, "rev-vdW-DF2": 0.21, "optB88-vdW": 0.15, "spread": "0.31 eV (310%)"}, "notes_on_the_results": {"doubts": ["By r²SCAN+rVV10 this form wouldn't be taken up in 100 s at 100 Pa and then stay for a second, between 100 and 300 °C, so the layer may not form.", "At 200 °C, with the inhibitor at 100 Pa and what it gives off at 0.1 Pa, this layer's free energy is about 2.2 eV a cell above that of the clean face, by r²SCAN+rVV10 and a lone molecule's thermal terms. So it would fill only with more of the inhibitor, or less of that gas."]}}, "SiO₂": {"form": "a layer of SiC₃H₉ from SiMe₃(NMe₂), held by Si–O bonds, in place of some of the face's H (SiMe₃(NMe₂) + H* → SiC₃H₉* + C₂H₇N)", "molecules_in_the_cell": 4, "molecules_per_nm2": 2.8, "height_Å": 3.1, "bonds_to_the_face": {"Si–O": {"for_each_molecule": 1.0, "mean_Å": 1.67}}, "share_of_the_face_hidden_from_above": 0.79, "widest_opening_from_above_Å": 3.2, "widest_opening_with_one_missing_Å": 5.1, "face's_protons_left_in_the_cell": {"O–H": 2}, "energy_of_adding_the_first_eV": {"rev-vdW-DF2": -0.97, "optB88-vdW": -1.11, "HSE06-D3(BJ)": -1.12}, "loss_by_heat": {"equation": "C₃H₉OSi* + H* → C₃H₁₀OSi", "doubts": ["Some of these results are doubtful; see the notes after them."], "reaction_energy_with_the_by_product_in_the_gas_eV": {"r²SCAN+rVV10": 2.16, "rev-vdW-DF2": 1.95, "optB88-vdW": 2.21, "HSE06-D3(BJ)": 2.31, "ωB97M-V": 2.17, "spread": "0.36 eV (17%)"}, "vibrations": "calculated and estimated", "log10_rate_per_molecule_per_second": {"r²SCAN+rVV10": [-5.6, -1.4, 1.1], "rev-vdW-DF2": [-3.7, -0.4, 1.9], "optB88-vdW": [-6.0, -1.5, 1.2], "HSE06-D3(BJ)": [-7.2, -2.5, 0.2], "ωB97M-V": [-5.7, -1.7, 0.8], "spread": [3.5, 2.1, 1.7]}, "notes_on_the_results": {"doubts": ["Its top has no imaginary vibration among the atoms that were moved, so it's very flat, or needs more of the face to move.", "A path with a saddle 0.28 eV lower was passed over, for its poorer product or its other stages.", "The step C₃H₉OSi* + H* → C₃H₁₀OSi uses up a cell's 2 remaining acidic H, so by itself it can take at most 2 of its 4 molecules, and only thins the layer.", "The layer is crowded, in that its weakest molecule gains 0.4 eV less than a lone one in r²SCAN+rVV10. Any one molecule's loss can relieve that, so a fast loss may only thin the layer."]}}, "loss_by_H₂": {"equation": "C₃H₉Si* + H₂ → C₃H₁₀Si + H*", "doubts": ["Some of these results are doubtful; see the notes after them."], "reaction_energy_with_the_by_product_in_the_gas_eV": {"rev-vdW-DF2": 1.13, "optB88-vdW": 1.4, "HSE06-D3(BJ)": 1.21, "ωB97M-V": 1.29}, "vibrations": "calculated", "log10_rate_per_molecule_per_second": {"rev-vdW-DF2": [-24.9, -19.4, -15.7], "optB88-vdW": [-25.6, -20.0, -16.1], "HSE06-D3(BJ)": [-25.7, -16.2], "ωB97M-V": [-27.4, -21.4, -17.4]}, "notes_on_the_results": {"doubts": ["The layer is crowded, in that its weakest molecule gains 0.4 eV less than a lone one in r²SCAN+rVV10. Any one molecule's loss can relieve that, so a fast loss may only thin the layer."]}}}}, "precursor_on_a_full_layer": {"Cu(111)": "It wasn't calculated, since this layer isn't shown to stay at any of these temperatures, by any of the methods.", "SiO₂": {"note": "These take the layer as given, though r²SCAN+rVV10 doesn't show it to stay at 350 °C.", "cell": "1.45 nm², with 149 atoms in the slab and its layer, 1×1 k-points and a cutoff of 570 eV", "not_searched": ["The clean face's reaction Ir(MeCp)(chd) → Ir(MeCp)* + chd wasn't searched here."], "whole_molecule": {"shortest_distances_Å": {"its H to the face's O": 2.43}, "height_of_its_Ir_above_the_undisturbed_layer's_highest_heavy_atom_Å": 1.5, "bader_charge_of_the_bound_molecule_e": 0.0, "binding_energy_eV": {"r²SCAN+rVV10": -0.63, "rev-vdW-DF2": -0.53, "optB88-vdW": -0.84, "HSE06-D3(BJ)": -0.68, "ωB97M-V": -0.76, "spread": "0.31 eV (49%)"}, "vibrations": "estimated", "desorption": {"log10_rate_constant_per_second": {"r²SCAN+rVV10": [12.1, "at once", "at once"], "rev-vdW-DF2": ["at once", "at once", "at once"], "optB88-vdW": [9.6, 11.3, 12.4], "HSE06-D3(BJ)": [11.5, 12.8, "at once"], "ωB97M-V": [10.5, 12.0, 13.0]}}}}}, "precursor_on_a_layer_with_one_molecule_missing": {"Cu(111)": "It wasn't calculated, since this layer isn't shown to stay at any of these temperatures, by any of the methods.", "SiO₂": {"note": "These take the layer as given, though r²SCAN+rVV10 doesn't show it to stay at 350 °C.", "cell": "1.45 nm², with 137 atoms in the slab and its layer, 1×1 k-points and a cutoff of 570 eV", "not_searched": ["The clean face's reaction Ir(MeCp)(chd) → Ir(MeCp)* + chd wasn't searched here."], "whole_molecule": {"shortest_distances_Å": {"its H to an inhibitor's H": 2.19}, "height_of_its_Ir_above_the_undisturbed_layer's_highest_heavy_atom_Å": 1.0, "bader_charge_of_the_bound_molecule_e": 0.01, "binding_energy_eV": {"r²SCAN+rVV10": -0.71, "rev-vdW-DF2": -0.63, "optB88-vdW": -0.94, "HSE06-D3(BJ)": -0.79, "ωB97M-V": -0.81, "spread": "0.31 eV (44%)"}, "vibrations": "estimated", "desorption": {"log10_prefactor_per_second_at_250_C": 18.3, "log10_rate_constant_per_second": {"r²SCAN+rVV10": [11.1, 12.5, "at once"], "rev-vdW-DF2": [12.1, "at once", "at once"], "optB88-vdW": [8.5, 10.3, 11.6], "HSE06-D3(BJ)": [10.2, 11.8, 12.8], "ωB97M-V": [9.9, 11.5, 12.6], "spread": [3.6, null, null]}}}, "fastest_reaction_by_r²SCAN+rVV10_at_250_C": {"equation": "O–H* + Ir(MeCp)(chd) → O–Ir(chd)* + MeCpH", "sort": "exchange of its MeCp with the face's O–H", "lengths_at_its_top_Å": {"O–H, parting": 1.29, "H–C, forming": 1.34, "Ir–O, forming": 2.19}, "reaction_energy_with_the_by_product_in_the_gas_eV": {"r²SCAN+rVV10": 1.32, "rev-vdW-DF2": 1.35, "optB88-vdW": 1.01, "HSE06-D3(BJ)": 1.4, "ωB97M-V": 1.35, "spread": "0.39 eV (30%)"}, "desorption_barrier_of_the_by_product_eV": {"r²SCAN+rVV10": 0.72, "rev-vdW-DF2": 0.68, "optB88-vdW": 0.8, "HSE06-D3(BJ)": 0.64, "ωB97M-V": 0.69, "spread": "0.16 eV (22%)"}, "vibrations": "estimated", "log10_prefactor_per_second_at_250_C": 11.7}, "other_reactions": [{"equation": "O–H* + Ir(MeCp)(chd) → O–Ir(MeCp)(chd·H)*", "r²SCAN+rVV10": {"reaction_energy_eV": 0.52}, "notes_on_the_results": {"doubts": ["At 250 °C its product mostly falls back."]}}]}}, "comparison": {"about": "These are calculated steps on ideal slabs, and no forecast of whether or where a film grows, even where the methods agree. A rule that we built on such steps called 22 of 50 published cases of selective deposition rightly (44%), where always saying “no selectivity” gets 25. What follows comes from the same states as the rates above. The precursor's uptake is how often an empty site gains it for at least a second. Where the bound molecule stays that long, every collision is assumed to count, less any that a calculated saddle before that state turns back. Otherwise it's the collisions times the chance of its likeliest reaction that leaves its central atom there. It has a range where a product can fall back or carry that atom off, or where the whole molecule, if it ignored its neighbours, would fill most sites but leaves within a second, as the further step that uses that state up takes a second or no time. Where r²SCAN+rVV10 has a by-product leave within that second, its calculated exit is the further step, and gives no range. By our own criterion the inhibitor stays where a lone molecule takes the layer's form within 100 s at 100 Pa, and then can't return to the gas within a second. A form that loses an H to a metal, or an acidic one to a bare metallic nitride's N or a metal's adsorbed O (whose hop to the metal is assumed), stays instead unless it's over 0.2 eV uphill in free energy, with that H adsorbed or gone as H₂ at 0.1 Pa, and always where we lack the H's energy. The layer is then taken to be complete, unless heat removes one of its molecules, or takes one over the top of a scission on a metal (other than a β hydrogen's), within a second, which may only thin it, and the precursor then has no rate. Nor has it where a form that wouldn't last crosses such a top, or loses one of two fragments other than H, sooner than it returns to the gas. Otherwise, where no form stays the surface is taken to be clean, though a few molecules may still break there, and where only another form does, whose layer wasn't calculated, the precursor has no rate. A layer is full by our own cut-off on what a further molecule gains, and a missing molecule's site is as it was before the inhibitor came. Further bonds, cross-links and reactions of a molecule's leftover ligands are left out, and only a few sorts of loss were searched. A form that has given off a by-product is assumed not to return, though on a hydroxylated oxide it might, by taking a neighbouring OH's proton.", "the_inhibitor's_fate": {"Cu(111)": {"r²SCAN+rVV10": ["doesn't stay", "doesn't stay", "doesn't stay"], "rev-vdW-DF2": ["doesn't stay", "doesn't stay", "doesn't stay"], "optB88-vdW": ["doesn't stay", "doesn't stay", "doesn't stay"]}, "SiO₂": {"r²SCAN+rVV10": ["stays", "stays", "is thinned by heat"], "rev-vdW-DF2": ["stays", "stays", "is thinned by heat"], "optB88-vdW": ["stays", "stays", "is thinned by heat"], "HSE06-D3(BJ)": ["stays", "stays", "is thinned by heat"], "ωB97M-V": ["stays", "stays", "is thinned by heat"]}}, "log10_of_the_precursor's_uptake_on_Cu(111)_over_that_on_SiO₂": {"without the inhibitor": {"rev-vdW-DF2": ["-3.1 to -0.4", "-3.1 to 0.8", "-2.4 to -0.1"], "optB88-vdW": ["-5.4 to -2.5", "-4.3 to -0.7", "-4.4 to -0.7"]}}, "at_250_C": {"the inhibitor": "By r²SCAN+rVV10, on Cu(111) the inhibitor doesn't stay, and on SiO₂ it stays. On SiO₂ the inhibitor's own barrier is rough, as its top is no saddle. On SiO₂ heat removes a better-held molecule of the layer in very roughly 10^1 s (C₃H₉OSi* + H* → C₃H₁₀OSi, +2.2 eV), but that uses up the acidic H, and so only thins it. What that leaves can differ from the calculated gap. On SiO₂ one more molecule would still lower the free energy, by about 0.5 eV. On SiO₂ our full layer is denser than most measured trimethylsilyl layers on silica, so a real one may block far less.", "without the inhibitor": "By r²SCAN+rVV10, on Cu(111) the precursor is taken up by reacting (Ir(MeCp)(chd) → Ir(chd)* + MeCp*), at about 10^0 s⁻¹. On SiO₂ the precursor is taken up by reacting (O–H* + Ir(MeCp)(chd) → O–Ir(MeCp)(chd·H)* (one of its paths)), at about 10^-5 s⁻¹, or at about 10^-1 s⁻¹ if the product of another path (O–H* + Ir(MeCp)(chd) → O–Ir(MeCp)(chd·H)* (one of its paths)), which can fall back, is used up at once. Its calculated uptake is left undecided between the two by all 3 methods."}}}